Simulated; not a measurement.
{"formula": "Sn6NbOF15", "space_group": "Cc", "property": "effective masses", "method": {"name": "r²SCAN without spin–orbit coupling or phonons, as the bare bands' conductivity masses, averaged over each edge's carriers at 300 K", "program": "The DFT code and BoltzTraP2 26.3.1"}, "notes": ["A carrier's mass is the harmonic mean over directions.", "The distance to the next band is the least at one k-point, among the states within 0.1 eV of the edge.", "A density-of-states mass gives the effective density of states at 300 K, and can lie under the conductivity mass where a band isn't parabolic.", "Values are capped at 50 mₑ. A heavier mass is only rough, and the interpolation's noise can make it far too light.", "Coordinates of k are in the reciprocal axes of the conventional cell.", "The remaining notes are on the crystal's structure and ground state.", "In a wide-gap oxide of Ti, V, Nb, Ta, Mo or W, the gap in r²SCAN is typically 0 to 15% below the measured edge of absorption, by our tests."], "caution": "Some of these results are doubtful; see the notes after them.", "values": {"electron_mass_mₑ": "over 50", "electron_masses_by_direction_mₑ": {"along b": 20, "at 9° from c": "over 50", "at 9° from the normal to the bc plane": "over 50"}, "electron_density_of_states_mass_mₑ": 21, "effective_density_of_conduction_states_at_300_K_per_cm3": 2.5e+21, "conduction_bottom_at": "zone-boundary point k = (0.5, 0.5, 0)", "distance_to_the_next_conduction_band_eV": 0.0, "hole_mass_mₑ": 4.1, "hole_masses_by_direction_mₑ": {"along c": 1.8, "along a": 7.5, "along b": 27}, "hole_density_of_states_mass_mₑ": 6.0, "effective_density_of_valence_states_at_300_K_per_cm3": 3.7e+20, "valence_top_at": "near k = (1, 0.41, 0)", "distance_to_the_next_valence_band_eV": 0.1}, "structure": {"cell": {"a": 18.795, "b": 7.967, "c": 10.868, "beta": 91.12}, "sites": [["Sn", "4a", 0, 0.0778, 0], ["Sn", "4a", 0.0581, 0.4108, 0.3463], ["Sn", "4a", 0.1311, 0.1836, 0.7263], ["Sn", "4a", 0.2818, 0.1812, 0.4031], ["Sn", "4a", 0.3546, 0.4113, 0.7801], ["Sn", "4a", 0.4128, 0.0785, 0.1279], ["Nb", "4a", 0.2019, 0.3295, 0.0522], ["O", "4a", 0.15, 0.3383, 0.9139], ["F", "4a", 0.0415, 0.3489, 0.7579], ["F", "4a", 0.0558, 0.1318, 0.5724], ["F", "4a", 0.0721, 0.0242, 0.8363], ["F", "4a", 0.1474, 0.4978, 0.6356], ["F", "4a", 0.1473, 0.163, 0.1378], ["F", "4a", 0.265, 0.3364, 0.2154], ["F", "4a", 0.2674, 0.1579, 0.0006], ["F", "4a", 0.2704, 0.499, 0.5068], ["F", "4a", 0.34, 0.0224, 0.2929], ["F", "4a", 0.3572, 0.1324, 0.5544], ["F", "4a", 0.3699, 0.3478, 0.3677], ["F", "4a", 0.4235, 0.495, 0.1529], ["F", "4a", 0.4452, 0.3796, 0.9035], ["F", "4a", 0.4666, 0.1217, 0.7246], ["F", "4a", 0.4902, -0.004, 0.9764]], "relaxed_in": "r²SCAN", "starting_structure": "a calculated one from the Materials Project"}, "ground_state": {"method": "r²SCAN", "program": "dft", "energy_above_hull_meV_per_atom": 0, "magnetic_order": "none"}, "notes_on_the_results": {"notes": ["The conduction band comes within 0.02 eV of its bottom at a point near k = (1, 0.41, 0) too.", "Electrons, whose edge lies at the zone-boundary point k = (0.5, 0.5, 0): 20.4 mₑ along b, 390 at 9° from c and 1800 at 9° from the normal to the bc plane, with a harmonic mean of 57. Their band comes within 0.02 eV of that edge at a point near k = (1, 0.41, 0), where the gap counts as direct. Their density-of-states mass, with all bands and valleys, is 21.4 mₑ. At the edge's own wavevector, the next band lies 0.01 eV higher. Among the states within 0.1 eV of the edge, that vertical distance falls to zero."], "on_the_method": {"known_error": "We have no test on bands as narrow as its electrons' and holes', whose masses depend strongly on the functional, and whose real carriers often hop as small polarons."}}, "run_times": {"this_property": ["r²SCAN single point with band energies, 6 runs (46 atoms, 18 k-points): from 13 s (bands at 2 k-points) to 6.4 min (bands at 320 k-points) on 16 vCPUs (AMD EPYC), summing to 18 min.", "BoltzTraP2, band interpolation and Boltzmann transport (46 atoms, 7 bands, 397 irreducible k-points): 4 s on 4 vCPUs (AMD EPYC).", "Together these used 4.7 vCPU-hours."]}}